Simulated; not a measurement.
{"formula": "Co2FeGe", "space_group": "Fm-3m", "property": "relaxed structure and ground state", "method": {"name": "PBE", "program": "VASP 6.6.1", "in_general": "The crystal is relaxed with density functional theory in VASP, a plane-wave PAW code, using PBE, a GGA functional, with spin. DFT starts from a learned potential's guess (PET-MAD or PET-OMat) where that lies near the starting structure, and from the starting structure too where the guess goes far. A few collinear magnetic orders are tried wherever a moment survives, and the relaxation keeps the starting symmetry unless such an order lowers it. All this is at 0 K, for perfectly ordered crystals, without zero-point energy, spin–orbit coupling, a Hubbard U or long-range dispersion forces. VASP gives the energies, forces and stresses, and our own optimiser moves the atoms and the cell, with the stress corrected for the finite cutoff."}, "structure": {"cell": {"a": 5.742}, "sites": [["Co", "8c", 0.25, 0.25, 0.25], ["Fe", "4a", 0, 0, 0], ["Ge", "4b", 0.5, 0.5, 0.5]], "relaxed_in": "PBE", "starting_structure": "a calculated one from the Materials Project", "before_relaxation": {"space_group": "Fm-3m", "cell": {"a": 5.703}, "sites": [["Co", "8c", 0.25, 0.25, 0.25], ["Fe", "4a", 0, 0, 0], ["Ge", "4b", 0.5, 0.5, 0.5]]}}, "values": {"volume_Å3_per_atom": 11.83, "density_g_per_cm3": 8.64, "formation_energy_eV_per_atom": -0.153, "band_gap_eV": 0.0, "magnetic_order": "ferromagnetic", "net_spin_moment_μB_per_formula_unit": 5.66, "largest_atomic_spin_moment_μB": 2.87}, "notes_on_the_results": {"notes": ["Relaxed Co₂FeGe: space group Fm-3m, 4 atoms in the primitive cell, 11.83 Å³ per atom, 8.64 g/cm³", "Neighbours: Co has 4 Fe at 2.49 Å, 4 Ge at 2.49 Å and 6 Co at 2.87 Å. Fe has 8 Co at 2.49 Å and 6 Ge at 2.87 Å. Ge has 8 Co at 2.49 Å and 6 Fe at 2.87 Å.", "Formation energy: −0.153 eV per atom, from ferromagnetic hcp Co (space group P6_3/mmc), ferromagnetic bcc Fe (space group Im-3m) and Ge (space group Fd-3m).", "Magnetism: ferromagnetic, with a net moment of 5.66 μB per formula unit (μ₀M = 1.393 T). The moments within atomic spheres, whose radii are about 0.4 of each atom's shortest bond and so grow with it, are Co 1.41, Fe 2.87 μB.", "This is the lowest state found from nine collinear starts. On the structure relaxed from parallel spins, rougher runs with fewer k-points give the states these energies in meV per Co or Fe atom, by the share of pairs that are opposed: parallel, 0; 1/4 of Co–Fe at 2.48 Å and 1/3 of Co–Co at 2.87 Å (1.1 μB on Co), +81; 1/4 of Co–Fe at 2.48 Å and half of Co–Co at 2.87 Å (1.0 μB on Co), +95. With each relaxed and with the full k-points, the best other state of short period lies 88 meV per Co or Fe atom higher. An order that turns over less often, as with two layers up and two down, or unevenly, as with one spin in four, lies closer to parallel spins, at +69 meV per Co or Fe atom with the full k-points, but isn't counted as the best other state. The list leaves out further states, from +137 up.", "Band gap (PBE): none, so it is a metal. The density of states at the Fermi level, averaged over about 0.1 eV, is 0.69 per eV per atom. Its spin polarisation is 46%, in favour of the minority spin."]}, "run_times": {"this_calculation": ["VASP, PBE single point, 10 runs: from 14 s (4 atoms, 8×8×8 k-mesh, light settings) to 7.0 min (8 atoms, 256 k-points, spin-polarised, light settings) on 16 vCPUs, summing to 17 min.", "VASP, PBE single point, 2 runs (16 atoms, spin-polarised): 4.0 min (128 k-points, light settings) and 9.9 min (240 k-points) on 32 vCPUs (AMD EPYC).", "The learned potential PET-OMat, finite-difference Hessian to precondition DFT's relaxation, 5 runs: from 8 s (4 atoms) to 11 s (8 atoms) on 4 vCPUs, summing to 50 s.", "VASP, PBE relaxation, 4 runs (spin-polarised): from 55 s (4 atoms, 13×13×13 k-mesh, 2 steps) to 8.3 min (8 atoms, 216 k-points, 4 steps) on 16 vCPUs, summing to 14 min.", "VASP, PBE relaxation (16 atoms, 108 k-points, spin-polarised, 4 steps): 17 min on 32 vCPUs (AMD EPYC).", "VASP, PBE single point with band energies (4 atoms, 13×13×13 k-mesh, bands at 96 k-points, spin-polarised): 84 s on 16 vCPUs (AMD EPYC).", "Together these used 25 vCPU-hours."]}}